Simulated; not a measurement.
{"formula": "RbSb", "space_group": "P2_12_12_1", "property": "relaxed structure and ground state", "method": {"name": "optB86b-vdW", "program": "VASP 6.6.1", "in_general": "The crystal is relaxed with density functional theory in VASP, a plane-wave PAW code, using optB86b-vdW, a nonlocal van der Waals functional, with spin. DFT starts from a learned potential's guess (PET-MAD or PET-OMat) where that lies near the starting structure, and from the starting structure too where the guess goes far. A few collinear magnetic orders are tried wherever a moment survives, and the relaxation keeps the starting symmetry unless such an order lowers it. All this is at 0 K, for perfectly ordered crystals, without zero-point energy, spin–orbit coupling or a Hubbard U. VASP gives the energies, forces and stresses, and our own optimiser moves the atoms and the cell, with the stress corrected for the finite cutoff."}, "values": {"volume_Å3_per_atom": 41.85, "density_g_per_cm3": 4.11, "formation_energy_eV_per_atom": -0.469, "band_gap_eV": 0.61, "least_direct_gap_eV": 0.61, "magnetic_order": "none"}, "structure": {"cell": {"a": 7.215, "b": 7.256, "c": 12.788}, "sites": [["Rb", "4a", 0.0908, 0.0997, 0.418], ["Rb", "4a", 0.1746, 0.3428, 0.7868], ["Sb", "4a", 0.0896, 0.552, 0.5345], ["Sb", "4a", 0.1759, 0.1665, 0.1225]], "relaxed_in": "optB86b-vdW", "starting_structure": "a measured one from the Crystallography Open Database", "before_relaxation": {"space_group": "P2_12_12_1", "cell": {"a": 7.197, "b": 7.315, "c": 12.815}, "sites": [["Rb", "4a", 0.0926, 0.1028, 0.4169], ["Rb", "4a", 0.1744, 0.3443, 0.7866], ["Sb", "4a", 0.0897, 0.5551, 0.5341], ["Sb", "4a", 0.174, 0.1701, 0.1194]]}}, "measured": ["Measured at an unlisted temperature: a = 7.197 Å, b = 7.315 Å and c = 12.815 Å (Zeitschrift für Naturforschung B 34, 1678, 1979; COD 7221396). The relaxed volume is 0.8% smaller. In the measured cell, the relaxed fractional coordinates put every atom within 0.05 Å of its measured place."], "notes_on_the_results": {"notes": ["Relaxed RbSb: space group P2_12_12_1, 16 atoms in the primitive cell, 41.85 Å³ per atom, 4.11 g/cm³", "Neighbours: Rb1 has 7 Sb at 3.60 to 4.24 Å and 6 Rb (2 at 4.00 to 4.01 and 4 at 4.62 to 4.71 Å) [1 more Sb at 4.57 Å]. Rb2 has 8 Sb (5 at 3.62 to 3.80 and 3 at 4.27 to 4.48 Å) and 6 Rb (2 at 4.00 to 4.01 and 4 at 4.52 to 4.70 Å). Sb1 has 2 Sb at 2.88 and 2.90 Å (117° apart) and 6 Rb at 3.60 to 3.83 Å [1 more Rb at 4.24 Å]. Sb2 has 2 Sb at 2.88 and 2.90 Å (109° apart) and 9 Rb at 3.66 to 4.57 Å.", "Formation energy: −0.469 eV per atom, from bcc Rb (space group Im-3m) and rhombohedral Sb (space group R-3m).", "Magnetism: no moments survive from a start with parallel spins.", "Band gap (optB86b-vdW): 0.61 eV, direct, at Γ."]}, "run_times": {"this_calculation": ["VASP, optB86b-vdW single point (16 atoms, 8 k-points, spin-polarised, light settings): 3.5 min on 32 vCPUs (AMD EPYC).", "The learned potential PET-OMat, finite-difference Hessian to precondition DFT's relaxation, 2 runs (16 atoms): 8 s each on 4 vCPUs (Intel Xeon).", "VASP, optB86b-vdW relaxation, 2 runs (16 atoms): 9.6 min (36 k-points, 3 steps) and 14 min (18 k-points, 6 steps) on 32 vCPUs.", "VASP, optB86b-vdW single point with band energies (16 atoms, 36 k-points, bands at 76 k-points): 11 min on 32 vCPUs (AMD EPYC).", "Together these used 20 vCPU-hours."]}}